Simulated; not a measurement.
{"subject": "Segregation of Be to the coincidence interface of Cu(111) with N-terminated TiN(111)", "series": ["Guests at the coincidence interface of Cu(111) with N-terminated TiN(111), in which the guest changes", "Be at the interfaces of Cu (fcc), in which the other material or the faces that meet changes"], "method": "Plane-wave PAW r²SCAN, at a cutoff of 510 eV, with no spin–orbit coupling, zero-point energy or entropy. The periodic cell has 147 sites and one guest for every 0.66 nm² of the interface, 8.8 Å from its images. Its size is fixed, and its second interface, whose atoms are held, is 14.0 Å away across the Cu. The learned potential PET-MAD proposed forms at the interface from 49 starts. r²SCAN relaxed 6 of those forms, mostly the likeliest to be lowest. The perfect crystal, in a cell of 108 sites, was searched likewise. The starts had the guest both on sites and in holes, and an atom that it replaces goes to the perfect crystal. A guest beside a vacancy wasn't tried, and a large one may lie lower there. Nor was it tried on the sites of the TiN or inside that, where it may lie lower. Relaxations ran to 0.015 eV/Å, looser than the program's default, on 6 k-points with a Gaussian smearing of 0.25 eV. Each energy is a single point on 36 k-points, at a smearing of 0.15 eV, with a search for lower electronic states, extrapolated to no smearing. In those the program solves a few k-points and interpolates to the rest, which isn't its default, and the search's trials take a coarser mesh. The other cells' meshes are about as dense. The other methods are such single points on r²SCAN's lowest structures, scaled to their own volume of Cu: PBEsol (480 eV, lengths × 0.9964) and RPBE (480 eV, lengths × 1.0269). Neighbours are an element's atoms up to 1.25 times as far as its nearest. A Bader charge is left out where the program warned that the basins are ill-defined. A segregation energy is a form's energy less that of the guest's lowest form in the perfect crystal, so a negative one means that the interface binds it. Whether the guest would dissolve or precipitate isn't tested.", "known_errors": "In our tests on 6 cases at interfaces, twice the area moved the lowest segregation energy by 0.04 eV on average (8% of the mean size, and at most 0.11 eV), and the change in the work of separation by 0.07 eV on average (8% of the mean size, and at most 0.18 eV). Harder searches on other potentials found a form over 0.05 eV lower, in the bulk or at the interface, in none of 20 random cases, and on the faces in 4 of 20. None of those tests had a compound wire or SiO2. ", "lab_check": "Too few measurements could be compared to pass or fail our segregation energies at interfaces. Against the only one, a loosely measured enthalpy at Al's interface with Al₂O₃, r²SCAN bound the guest too weakly, by 57% of the measured size.", "clean_interface": {"method": "r²SCAN", "surface_cells_of_wire_and_partner": [4, 3], "angle_between_their_shortest_lattice_vectors_deg": 30.0, "wire_strain_percent": 0, "partner_principal_strains_percent": [-2.4, -2.4], "wire_thickness_A": 14.0, "partner_thickness_A": 8.9, "wire_atoms_in_a_full_layer": 12, "wire_atoms_added_at_the_interface": 0, "wires_outer_layers": [{"atoms": 12, "spacing_from_the_partners_first_layer_A": 1.69}], "pairs_across_the_interface": {"Cu-N": {"shortest_A": 1.9, "within_2.44_A": {"pairs_per_nm2": 31.6, "mean_A": 2.13}}, "Cu-Ti": {"shortest_A": 2.81, "within_3.5_A": {"pairs_per_nm2": 27.1, "mean_A": 3.06}}}, "work_of_separation_J_m2": 2.07, "work_of_parting_one_layer_within_the_wire_J_m2": 3.47, "found_by": "learned potentials' searches over translations and the number of the wire's atoms, with the lowest forms relaxed in r²SCAN. The orientation and termination were chosen, and the interface was kept sharp."}, "in_the_perfect_crystal": [{"form": "in place of Cu", "r²SCAN": {"site_without_the_guest": {"neighbours": "12 Cu at a mean 2.53 Å", "Voronoi_volume_A3": 11.4}, "guest_to_neighbours_A": {"Cu": [2.49, 2.49, 2.49, 2.49, 2.49, 2.49, 2.49, 2.49, 2.49, 2.49, 2.49, 2.49]}, "guest_Voronoi_volume_A3": 11.0, "largest_move_of_the_host_A": 0.04, "guest_Bader_charge_e": 1.26}}], "at_the_interface": [{"form": "in place of Cu, 0.2 Å from the plane, towards the TiN", "such_places_per_nm2": 13.55, "r²SCAN": {"site_without_the_guest": {"neighbours": "2 N at a mean 2.17 Å, 9 Cu at a mean 2.53 Å and 3 Ti at a mean 3.28 Å", "Voronoi_volume_A3": 10.9}, "guest_off_that_site_A": 1.26, "guest_to_neighbours_A": {"N": [1.69, 1.7, 1.76], "Cu": [2.32, 2.52, 2.54]}, "guest_Voronoi_volume_A3": 9.4, "largest_move_of_the_host_A": 0.3, "guest_Bader_charge_e": 1.68, "segregation_energy_eV": -0.91}}, {"form": "in place of Cu, 1.0 Å from the plane (the tightest site)", "such_places_per_nm2": 4.52, "r²SCAN": {"site_without_the_guest": {"neighbours": "1 N at a mean 1.90 Å and 9 Cu at a mean 2.50 Å", "Voronoi_volume_A3": 10.6}, "guest_to_neighbours_A": {"N": [1.62]}, "guest_Voronoi_volume_A3": 9.8, "largest_move_of_the_host_A": 0.11, "guest_Bader_charge_e": 1.42, "segregation_energy_eV": -0.61}}, {"form": "interstitial, 0.4 Å from the plane, towards the TiN", "such_places_per_nm2": 13.55, "r²SCAN": {"nearest_site_of_the_clean_cell_A": 1.51, "guest_to_neighbours_A": {"N": [1.65, 1.67, 1.67], "Cu": [2.09, 2.16, 2.47, 2.48]}, "guest_Voronoi_volume_A3": 6.8, "largest_move_of_the_host_A": 0.58, "guest_Bader_charge_e": 1.66, "segregation_energy_eV": -0.12}}, {"form": "in place of Cu, 2.9 Å from the plane", "such_places_per_nm2": 13.55, "r²SCAN": {"site_without_the_guest": {"neighbours": "12 Cu at a mean 2.52 Å", "Voronoi_volume_A3": 11.4}, "guest_to_neighbours_A": {"Cu": [2.38, 2.48, 2.48, 2.48, 2.49, 2.49, 2.49, 2.5, 2.5, 2.52, 2.52, 2.52]}, "guest_Voronoi_volume_A3": 10.9, "largest_move_of_the_host_A": 0.05, "guest_Bader_charge_e": 1.33, "segregation_energy_eV": -0.05}}, {"form": "in place of Cu, 2.9 Å from the plane (the roomiest site)", "such_places_per_nm2": 4.52, "r²SCAN": {"site_without_the_guest": {"neighbours": "12 Cu at a mean 2.53 Å", "Voronoi_volume_A3": 11.5}, "guest_to_neighbours_A": {"Cu": [2.45, 2.45, 2.45, 2.49, 2.49, 2.49, 2.51, 2.51, 2.51, 2.54, 2.54, 2.54]}, "guest_Voronoi_volume_A3": 11.0, "largest_move_of_the_host_A": 0.05, "segregation_energy_eV": -0.02}}, {"form": "interstitial, 0.2 Å from the plane, towards the TiN", "such_places_per_nm2": 13.55, "r²SCAN": {"nearest_site_of_the_clean_cell_A": 1.33, "guest_to_neighbours_A": {"N": [1.7, 1.7, 1.71], "Cu": [2.05, 2.08, 2.38, 2.41], "Ti": [2.09]}, "guest_Voronoi_volume_A3": 6.7, "largest_move_of_the_host_A": 0.73, "guest_Bader_charge_e": 1.63, "segregation_energy_eV": 0.7}}], "lowest_form": {"segregation_energy_eV": {"r²SCAN": -0.91, "PBEsol": -0.98, "RPBE": -1.05}, "agreement": "The methods agree on the sign. In r²SCAN, PBEsol and RPBE the interface binds the guest. They span 0.14 eV, or 13% of the largest."}, "cohesion": {"method": "The cell is parted between its two materials by 13 Å of vacuum, with a dipole correction, and relaxed. The change in the work of separation is the guest's energy on the faces less that in its lowest form at the interface (Rice and Wang's measure), so a positive one strengthens it and a negative one embrittles it. This is ideal brittle parting, with no plasticity, and it matters only as far as the guest gathers there. r²SCAN relaxed 3 of the potential's forms on the faces. The two materials stay joined at the cell's second interface.", "lab_check": "This sort missed its lab check, of the sign of a guest's effect on adhesion. With the guest in the lowest form that counted on either face, r²SCAN (in some cases r²SCAN+rVV10) had the right sign in 12 of 13 cases where it lowers a measured adhesion, and in 6 of 11 where it raises one (3 of 11 before we found values on oxides' faces unsound, and stopped counting them). With the guest kept on the wire's face those were 9 of 13 and 9 of 11. Most of the measurements are loose, and a bare face can be far more reactive than a real one.", "with_the_guest_on_the_face_of_the_wire": {"form": "in place of Cu, 2.0 Å beneath the outermost plane of the face of Cu", "r²SCAN": {"site_without_the_guest": {"neighbours": "12 Cu at a mean 2.52 Å", "Voronoi_volume_A3": 11.3}, "guest_to_neighbours_A": {"Cu": [2.45, 2.45, 2.46, 2.48, 2.49, 2.49, 2.5, 2.5, 2.5, 2.5, 2.5, 2.5]}, "guest_Voronoi_volume_A3": 10.9, "largest_move_of_the_host_A": 0.06, "guest_Bader_charge_e": 1.3, "change_in_work_function_eV": -0.01, "segregation_energy_eV": 0.01}, "change_in_work_of_separation_eV_per_guest": {"r²SCAN": 0.92, "PBEsol": 0.98, "RPBE": 1.06}, "at_this_coverage": {"r²SCAN": {"J_m2": 0.22, "percent_of_the_clean_work": 10.7}}, "agreement": "The methods agree on the sign. In r²SCAN, PBEsol and RPBE it raises the work of this parting, which isn't the easiest. They span 0.14 eV, or 13% of the largest."}, "with_the_guest_on_the_face_of_the_other_material": {"form": "added, 0.7 Å beyond the outermost plane of the face of TiN", "r²SCAN": {"guest_to_neighbours_A": {"N": [1.68, 1.68, 1.68]}, "largest_move_of_the_host_A": 0.17, "guest_Bader_charge_e": 1.72, "change_in_work_function_eV": -1.45, "segregation_energy_eV": -2.7}, "change_in_work_of_separation_eV_per_guest": {"r²SCAN": -1.78, "RPBE": -1.11}, "at_this_coverage": {"r²SCAN": {"J_m2": -0.43, "percent_of_the_clean_work": -20.7}}}}, "structure": {"about": "The lowest form at the interface, relaxed in r²SCAN, in Å, from the guest outwards. The interface is normal to z.", "cell": [[7.585, 4.379, 0.0], [-7.585, 4.379, 0.0], [0.0, 0.0, 22.909]], "atoms": "Be 0.00 0.00 0.00; N 0.75 -1.39 0.60; N 0.75 1.40 0.59; N -1.62 0.00 0.69; Cu -1.99 -0.01 -1.19; Ti 1.68 0.00 1.81; Cu -0.75 2.18 -1.02; Ti -0.91 -1.50 1.81; Ti -0.91 1.51 1.81; Cu -0.75 -2.19 -1.03; Cu 1.74 2.11 -1.03; Cu 1.74 -2.13 -1.01; N -0.06 0.00 3.06; Cu -0.65 0.73 -3.07; Cu 3.10 -0.01 -1.12; N 3.30 0.00 0.76; Cu 0.56 -1.45 -3.05; N -1.75 -2.91 0.65; N -1.74 2.92 0.66; Cu 1.85 0.72 -3.09; Ti 1.63 -2.90 1.70; Ti 1.63 2.91 1.70; Ti -3.40 0.01 1.67; Cu -1.96 -1.48 -3.11; Cu -3.28 -2.20 -1.01; Cu -3.29 2.18 -1.03; N 2.47 -1.47 3.04; N 2.47 1.48 3.04; N -0.05 -2.92 3.04; N -0.05 2.93 3.04; N -2.59 -1.45 3.03; N -2.59 1.46 3.03; Cu 0.57 2.90 -3.09; Cu -3.23 0.73 -3.11; N -4.27 -1.46 0.64; N -4.27 1.47 0.63; Ti 0.78 -1.45 4.28; Ti 0.78 1.46 4.28; Cu -4.50 -0.02 -0.95; Cu 3.09 -1.46 -3.09; Ti -1.74 0.00 4.27; Cu -1.96 2.91 -3.04; Ti 4.16 -1.46 1.70; Ti 4.16 1.47 1.71; Cu -0.68 -3.65 -3.08; Cu -0.65 -0.73 -5.13; Cu 0.62 1.46 -5.14; Ti 3.31 0.00 4.27; Cu 4.39 0.72 -3.07; Ti -1.75 -2.92 4.27; Ti -1.75 2.93 4.27; Cu 1.87 -0.73 -5.14; Cu -4.50 -1.46 -3.03; Cu -1.91 1.46 -5.14; Cu 5.65 -0.01 -0.95; N 1.62 0.00 5.50; N -0.91 -1.46 5.50; N -0.91 1.47 5.50; N 5.00 0.00 3.04; N -5.11 0.00 3.00; Cu 0.61 -2.92 -5.14; Cu -3.19 -0.74 -5.14; Ti -4.27 -1.46 4.24; Ti -4.27 1.47 4.24; Cu 3.15 1.46 -5.13; Cu -1.91 -2.93 -5.15; Cu -0.65 3.65 -5.14; N 1.62 -2.92 5.49; N 1.62 2.93 5.49; N -3.44 0.00 5.49; Cu -5.73 0.75 -3.07; Cu 4.41 -0.74 -5.13; Ti -0.07 0.00 6.82; N -6.80 0.00 0.75; Ti 6.68 0.01 1.69; Cu -4.44 1.46 -5.15; N 4.15 -1.46 5.50; N 4.15 1.47 5.50; Cu -7.00 -0.01 -1.13; Cu 0.65 0.00 -7.20; Ti 2.45 -1.46 6.82; Ti 2.45 1.47 6.82; Ti -0.08 -2.91 6.82; Ti -0.08 2.92 6.82; Cu -1.88 0.00 -7.20; Ti -2.61 -1.46 6.82; Ti -2.61 1.47 6.82; Cu -0.61 2.19 -7.19; Cu -0.62 -2.19 -7.19; Cu -5.71 -0.72 -5.13; Cu 1.91 2.19 -7.19; Cu 1.91 -2.19 -7.20; Cu 3.18 0.00 -7.19; N -1.76 0.00 7.76; Ti -6.81 0.00 4.25; N 0.77 1.46 7.89; N 0.77 -1.45 7.90; Cu -3.14 2.19 -7.20; Cu -3.14 -2.19 -7.20; N 3.30 0.01 7.76; Cu -4.41 0.00 -7.20; Ti 4.99 0.00 6.82; Ti -5.13 0.00 6.82; N -1.76 -2.91 7.89; N -1.76 2.92 7.90; N 6.68 0.00 5.50; N -4.29 1.46 7.89; N -4.29 -1.45 7.90; Cu 5.71 0.00 -7.20; Cu -0.57 0.73 -9.26; Cu 0.69 -1.46 -9.25; Cu 1.95 0.73 -9.26; Cu 0.74 0.01 9.51; Cu -1.84 -1.46 -9.26; Cu 0.69 2.92 -9.26; Cu -0.49 -2.21 9.51; Cu -0.48 2.21 9.51; Cu -3.11 0.73 -9.26; Cu -1.76 0.00 9.65; Cu -1.84 2.92 -9.25; Cu 3.21 -1.46 -9.26; Cu 2.04 -2.16 9.51; Cu 2.04 2.17 9.51; Cu -0.58 -3.65 -9.26; Cu -6.94 0.00 -7.20; Cu 3.30 0.01 9.65; Cu -3.01 -2.16 9.51; Cu -3.02 2.17 9.51; Cu 4.48 0.73 -9.26; N -6.82 0.01 7.76; Cu -4.37 -1.46 -9.25; Cu -4.31 0.01 9.51; Cu -5.63 0.73 -9.26; Cu 5.80 0.01 9.51; Cu -0.53 -0.74 -11.31; Cu 0.73 1.46 -11.35; Cu 1.98 -0.73 -11.31; Cu -1.80 1.47 -11.31; Cu 0.73 -2.91 -11.31; Cu -3.08 -0.73 -11.31; Cu -6.82 0.01 9.65; Cu -1.80 -2.92 -11.36; Cu 3.26 1.47 -11.31; Cu -0.55 3.65 -11.31; Cu 4.52 -0.74 -11.31; Cu -4.33 1.46 -11.36; Cu -5.59 -0.74 -11.31"}, "run_times": ["relaxations with the learned potential PET-MAD, which propose the guest's sites, 4 runs (108 to 147 atoms): 136 to 331 s each on 16 vCPUs (AMD EPYC, Intel Xeon).", "r²SCAN relaxation, 13 runs (108 to 148 atoms): 95 to 1,744 s each on 8 vCPUs (AMD EPYC, Intel Xeon, Intel Xeon 6975P-C).", "r²SCAN single point, with a search for lower electronic states, in the DFT code (108 atoms): 36 s on one H200.", "r²SCAN single point, with a search for lower electronic states, in the DFT code (108 atoms): 444 s on 16 vCPUs (AMD EPYC).", "PBEsol stresses of the perfect crystal, for its lattice, in the DFT code (1 atoms): 4 s on 16 vCPUs (AMD EPYC).", "PBEsol single point, with a search for lower electronic states, in the DFT code (108 atoms): 372 s on 16 vCPUs (Intel Xeon 6975P-C).", "PBEsol single point, with a search for lower electronic states, in the DFT code, 2 runs (108 to 147 atoms): 22 to 31 s each on one H200.", "RPBE stresses of the perfect crystal, for its lattice, in the DFT code (1 atoms): 5 s on 16 vCPUs (AMD EPYC).", "RPBE single point, with a search for lower electronic states, in the DFT code (108 atoms): 267 s on 16 vCPUs (AMD EPYC).", "RPBE single point, with a search for lower electronic states, in the DFT code, 5 runs (108 to 148 atoms): 30 to 40 s each on one H100.", "r²SCAN single point, with a search for lower electronic states, in the DFT code, 11 runs (147 to 148 atoms): 46 to 72 s each on one H100.", "PBEsol single point, with a search for lower electronic states, in the DFT code, 5 runs (147 to 148 atoms): 28 to 42 s each on one H100.", "RPBE single point, with a search for lower electronic states, in the DFT code, 2 runs (147 atoms): 29 to 37 s each on one H200.", "r²SCAN relaxation, 5 runs (147 to 148 atoms): 16 to 27 s each on one H100."]}